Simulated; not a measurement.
{"formula": "Sc5AgGa2", "space_group": "I4/mcm", "property": "Bader charges", "method": {"name": "r²SCAN, with Bader's analysis of the density", "program": "our DFT code", "known_error": "In our tests on over 100 crystals, our DFT code's and VASP's mean charges of an element differed by 0.01 e in the median, and by about 0.3 e at most, in perchlorates, where our DFT code's match a calculation with all the electrons."}, "notes": ["Sites are numbered by element in the order of the structure's list, and are given only where an element's atoms differ by 0.05 e or more.", "A Bader charge is not an oxidation state: in a salt it's usually smaller, and in an alloy it also counts how the atoms share the space.", "Our own script averages the atoms' charges, and gives any maximum of the density on a bond between two like atoms of a non-metal or metalloid to those atoms.", "Electrons between the atoms, as in an electride, count as an atom's unless the density has a maximum there."], "structure": {"cell": {"a": 7.095, "c": 13.488}, "sites": [["Sc", "4c", 0, 0, 0], ["Sc", "16l", 0.1682, 0.6682, 0.1457], ["Ag", "4a", 0, 0, 0.25], ["Ga", "8h", 0.3733, 0.8733, 0]], "relaxed_in": "r²SCAN", "starting_structure": "a calculated one from the Alexandria database"}, "values": {"mean_charges_e": {"Sc": 1.35, "Ag": -2.67, "Ga": -2.05}, "charges_of_unlike_sites_e": {"Sc1": 1.43, "Sc2": 1.34}, "mean_basin_volumes_Å3": {"Sc": 14.3, "Ag": 39.7, "Ga": 29.4}}, "ground_state": {"method": "r²SCAN", "program": "our DFT code", "energy_above_hull_meV_per_atom": 39, "magnetic_order": "none"}, "run_times": {"this_property": ["Our DFT code, r²SCAN single point with Bader charges (16 atoms, 245 k-points): 45 s on 4 vCPUs (Intel Xeon)."]}}